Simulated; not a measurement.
{"formula": "C14H10Li2O6", "space_group": "P2_1/c", "property": "spin–orbit splittings at the band edges", "method": {"name": "r²SCAN with spin–orbit coupling", "program": "dft", "known_error": "In our tests on 11 semiconductors with no atom heavier than tellurium, r²SCAN's split-off energies were typically 5% under the measured ones (in Carrier and Wei, arXiv:cond-mat/0403409), while its gaps are usually too narrow, and its spin splittings have had only one test against measurement (Sakano et al., arXiv:1205.3005)."}, "notes": ["The bands, and so the gap, were made self-consistent with spin–orbit coupling, with no atom moved.", "The crystal has an inversion, which with time reversal keeps every level twofold, so no band's spins are split.", "Coordinates of k are in the reciprocal axes of the conventional cell.", "The remaining notes are on the crystal's structure and ground state.", "The gap in r²SCAN+rVV10 is typically 20 to 30% too narrow, by our tests."], "structure": {"cell": {"a": 8.031, "b": 5.059, "c": 14.655, "beta": 95.41}, "sites": [["Li", "4e", 0.007, 0.0421, 0.091], ["H", "4e", 0.0126, 0.1022, 0.3369], ["H", "4e", 0.0761, 0.7283, 0.7433], ["H", "4e", 0.2297, 0.0767, 0.5972], ["H", "4e", 0.2855, 0.1697, 0.288], ["H", "4e", 0.4071, 0.7208, 0.1974], ["C", "4e", 0.2838, 0.6663, 0.8779], ["C", "4e", 0.3206, 0.0295, 0.9959], ["C", "4e", 0.3635, 0.1069, 0.6053], ["C", "4e", 0.3644, 0.0362, 0.331], ["C", "4e", 0.3886, 0.6625, 0.4372], ["C", "4e", 0.4351, 0.1953, 0.0567], ["C", "4e", 0.4647, 0.5639, 0.161], ["O", "4e", 0.0537, 0.7365, 0.6767], ["O", "4e", 0.1226, 0.6878, 0.8645], ["O", "4e", 0.1663, 0.0596, 0.9991]], "relaxed_in": "r²SCAN+rVV10", "starting_structure": "a measured one from the Crystallography Open Database"}, "values": {"r²SCAN_gap_without_the_coupling_eV": 1.23, "r²SCAN_gap_with_the_coupling_eV": 1.23, "valence_top_at": "near k = (0.5, 0.21, 0)", "conduction_bottom_at": "zone-boundary point k = (0.5, 0, 0)", "valence_spin_splitting_meV": 0, "valence_spin_splitting_coefficient_α_eV_Å": 0, "conduction_spin_splitting_meV": 0, "conduction_spin_splitting_coefficient_α_eV_Å": 0}, "ground_state": {"method": "r²SCAN+rVV10", "program": "dft", "energy_above_hull_meV_per_atom": 166, "magnetic_order": "none"}, "notes_on_the_results": {"notes": ["Without the coupling, neither edge is a threefold level that lies clear of the other bands, so no split-off energy is given."]}, "run_times": {"this_property": ["r²SCAN single point, 2 runs (64 atoms): 9 s (18 k-points) and 17 s (72 k-points) on 16 vCPUs (AMD EPYC).", "r²SCAN single point with band energies, 3 runs (64 atoms, 18 k-points): from 17 s (bands at 47 k-points) to 19 s (bands at 44 k-points) on 16 vCPUs (AMD EPYC), summing to 54 s.", "r²SCAN+SOC single point with band energies (64 atoms, 18 k-points, with a search for the band edges over many further k-points): 33 s on 16 vCPUs (AMD EPYC).", "Together these used 30 vCPU-minutes."]}}